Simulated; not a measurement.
{"formula": "MgIn4Ga", "space_group": "C2/m", "property": "optical response and colour of a metal", "method": {"name": "r²SCAN", "program": "dft", "known_error": "In our tests on 21 metals, its reflectance near 633 nm missed the measured one by 4 percentage points in the median, but by 19 to 28 in copper, TiN and AuAl₂, and in an earlier test by 38 in VN."}, "notes": ["The spectrum is that of independent particles, without local fields or spin–orbit coupling. The free electrons' damping isn't calculated, but taken as 0.1 eV. The transitions between bands are smeared by 0.1 eV, and their lifetimes, which would smooth peaks and dips, are left out.", "A reflectance is a flat surface's at normal incidence, and the colour is that of its mirror reflection in daylight. They and ε are means over polarisations. The film is free-standing and has that mean ε, and the sunlight is AM1.5G. The sphere is far smaller than the wavelength, and a value for a range is a mean over photon energy.", "The lowest plasmon is taken as the first energy at which ε₁ rises through zero with an ε₂ under 2, or under 5 if that zero is sharp. The strongest peak of energy loss can lie far higher. Over 8 eV ε₁ often grazes zero, so the plasmon can be many eV wide, and another zero could have counted. Its energy hasn't been tested against measurement."], "values": {"unscreened_plasma_energy_of_free_electrons_eV": 8.59, "least_unscreened_plasma_energy_over_polarisations_eV": 8.34, "polarisation_of_plasmon_and_onset": "none, as they are those of the mean ε", "lowest_plasmon_eV": 11.55, "interband_onset_eV": null, "reflectance_percent": {"450 nm": 90, "550 nm": 89, "633 nm": 90, "650 nm": 90}, "permittivity_at_633_nm": {"ε1": -43, "ε2": 17}, "interband_ε2": {"0.5 eV": 164, "0.75 eV": 123, "1 eV": 84, "1.25 eV": 54, "1.5 eV": 36, "2 eV": 15, "3 eV": 4.6, "5 eV": 0.93}, "plasmonic_quality_−ε1/ε2_at_633_nm": 2.5, "colour_CIELAB": {"L*": 96, "a*": 0, "b*": 0, "C*": 0}, "sunlight_absorbed_by_an_opaque_piece_percent": 10, "daylight_through_a_10_nm_film_percent": 13, "width_of_hyperbolic_range_eV": 0.0, "absorption_of_a_small_sphere_in_water_um2_per_um3": {"400 to 700 nm": 3.5, "700 to 1350 nm": 0.94}, "mean_interband_ε2_from_800_to_2500_nm": 88}, "structure": {"cell": {"a": 5.579, "b": 9.893, "c": 5.456, "beta": 108.98}, "sites": [["Mg", "2a", 0, 0, 0], ["In", "4g", 0, 0.3371, 0], ["In", "4h", 0, 0.1622, 0.5], ["Ga", "2d", 0, 0.5, 0.5]], "relaxed_in": "r²SCAN", "starting_structure": "a calculated one from the Alexandria database"}, "ground_state": {"method": "r²SCAN", "program": "dft", "energy_above_hull_meV_per_atom": 78, "magnetic_order": "none"}, "notes_on_the_results": {"notes": ["The free electrons' plasma energy is 8.59 eV (9.0 at 50° from a, 8.4 along b and 8.3 at 31° from c). With the transitions between bands, the lowest plasmon lies at 11.55 eV, where the mean ε₁ rises through zero and ε₂, with the free electrons' part, is 0.07.", "The mean ε₂ of the transitions between bands is already over 1 at 0.3 eV, the lowest energy that is looked at, so no onset is given. A clear window, in which it stays under 1 just above the plasmon, is looked for only where the plasmon lies under 5 eV.", "At 633 nm, depending on the polarisation, the reflectance runs from 87 to 92%, a contrast of 4 points by the unrounded values.", "The absorption of a small sphere of it in water has no strong, clear peak between 0.5 and 5 eV, but rises to 63 μm² per μm³ by 5 eV. The sphere's plasmon needs ε₁ near −3.5 and a small ε₂."]}, "run_times": {"this_property": ["r²SCAN single point with independent-particle optics (6 atoms, 8×8×8 k-mesh, 81 bands, k·p interpolation between the k-points): 94 s on 4 vCPUs (AMD EPYC)."]}}